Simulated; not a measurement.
{"formula": "BaAu2GeSe2S2", "space_group": "C2", "property": "relaxed structure and formation energy", "method": {"name": "r²SCAN+rVV10", "program": "our DFT code"}, "notes": ["A learned potential took the relaxation's first steps, and DFT finished it. No distortion of lower symmetry was looked for, except any that an order of spins or orbitals brings, so the crystal may be unstable against one.", "The values with spin–orbit coupling rest on a further run, with no atom moved. All the others leave it out. In our tests on six compounds, our DFT code and VASP differed by 0.01 eV per atom on average in the coupling's effect on the formation energy.", "The hull is built from a list of measured and predicted phases of these elements, in the same method. Most of those were relaxed by a learned potential and then loosely by DFT, which in a few left the potential's cell as it was.", "In our tests the cohesive energies of 22 transition metals missed by 0.4 eV per atom on average, and a compound carries its elements' errors in proportion.", "Our list of phases has no other structure of this formula, so none was compared."], "caution": "Some of these results are doubtful; see the notes after them.", "structure": {"cell": {"a": 11.365, "b": 6.527, "c": 7.835, "beta": 134.06}, "sites": [["Ba", "2a", 0, 0, 0], ["Au", "4c", 0.1785, 0.01, 0.669], ["Ge", "2b", 0, 0.4956, 0.5], ["Se", "4c", 0.1701, 0.7068, 0.8442], ["S", "4c", 0.1604, 0.3089, 0.489]], "relaxed_in": "r²SCAN+rVV10", "before_relaxation": {"source": "a calculated one from the Open Quantum Materials Database", "space_group": "C2", "cell": {"a": 11.537, "b": 6.603, "c": 7.993, "beta": 133.48}, "sites": [["Ba", "2a", 0, 0, 0], ["Au", "4c", 0.1774, 0.0071, 0.6736], ["Ge", "2b", 0, 0.4908, 0.5], ["Se", "4c", 0.1671, 0.7008, 0.841], ["S", "4c", 0.1645, 0.3041, 0.499]]}}, "values": {"formation_energy_eV_per_atom": -0.81, "energy_above_hull_meV_per_atom": 31, "cohesive_energy_eV_per_atom": 3.99, "band_gap_eV": 0.9, "gap_is_direct": false, "least_direct_gap_eV": 0.92, "density_g_per_cm3": 6.57, "volume_Å3_per_atom": 26.1, "magnetic_order": "none", "formation_energy_with_spin_orbit_eV_per_atom": -0.799, "band_gap_with_spin_orbit_eV": 0.86, "least_direct_gap_with_spin_orbit_eV": 0.89, "dimensions_of_bonding": 3, "is_polar": true, "nearest_neighbours_Å": {"Ge–S": 2.24, "Au–S": 2.33, "Ge–Se": 2.38, "Ba–S": 3.32}, "neighbours": {"Ba": "4 S (2 at 3.32 and 2 at 3.51 Å) and 4 Se (2 at 3.32 and 2 at 3.49 Å)", "Au": "2 S at 2.33 and 3.12 Å, 2 Se at 2.45 and 3.17 Å and 1 Au at 2.92 Å [AuS₂Se₂, with angles of 82 to 174°; 1 more S at 3.68 Å]", "Ge": "2 S at 2.24 Å and 2 Se at 2.38 Å [GeS₂Se₂ tetrahedron]", "Se": "1 Ge at 2.38 Å, 2 Au at 2.45 and 3.17 Å and 2 Ba at 3.32 and 3.49 Å", "S": "1 Ge at 2.24 Å, 2 Au at 2.33 and 3.12 Å and 2 Ba at 3.32 and 3.51 Å"}, "shortest_distances_of_other_pairs_Å": {"Au–Ge": 3.49}, "lowest_mixture_of_other_formulas": [{"formula": "BaGeS3", "space_group": "P2_1/c", "share_of_atoms": 0.312, "formation_energy_eV_per_atom": -1.35, "structure_is_from": "the Materials Project"}, {"formula": "AuSe", "space_group": "C2/m", "share_of_atoms": 0.25, "formation_energy_eV_per_atom": -0.088, "structure_is_from": "the Materials Project"}, {"formula": "Ba2GeSe2S2", "space_group": "P2_1/m", "share_of_atoms": 0.219, "formation_energy_eV_per_atom": -1.687, "structure_is_from": "OQMD"}, {"formula": "Au", "share_of_atoms": 0.125}, {"formula": "GeSe2", "space_group": "I-42d", "share_of_atoms": 0.094, "formation_energy_eV_per_atom": -0.301, "structure_is_from": "the Materials Project"}], "energy_above_that_mixture_meV_per_atom": 31}, "notes_on_the_results": {"notes": ["Through its 4 Se and 4 S, Ba shares edges with 8 Au and 2 Ge, and corners with 8 Ba and 4 Ge. Through its 2 Se and 2 S, Au shares edges with 4 Ba, and corners with 4 Au (Au–S/Se–Au 140 to 143°) and 4 Ge. Through its 2 Se and 2 S, Ge shares edges with 2 Ba, and corners with 4 Ba and 8 Au.", "The formation energy is relative to bcc Ba, fcc Au, diamond Ge, trigonal Se and orthorhombic S₈.", "No moments survive from a start with parallel spins.", "The band gap is indirect, from the zone-boundary point k = (1, 0, 0) to Γ. The least direct gap lies at the zone-boundary point k = (1, 0, 0). Here k is in the reciprocal axes of the conventional cell.", "At its size, the gap in r²SCAN+rVV10 is typically 20 to 40% too narrow, by our tests, and can be under half the real one."], "on_the_method": {"known_error": "On compounds with a large volume per atom in our tests, it missed measured formation enthalpies by 0.06 eV per atom and volumes by 1.7% on average. Its competing phases and elements may have used any of our builds. Put on one zero, their energies agreed within 0.13 meV per atom in nine of ten, but about one magnetic run in fifty ended in another state."}}, "run_times": {"relaxation_and_ground_state": ["The learned potential PET-MAD, first guess at the structure, which DFT may not use (8 atoms): 12 s on 4 vCPUs (AMD EPYC).", "Our DFT code, r²SCAN+rVV10 single point, 4 runs (8 atoms): from 14 s (45 k-points, spin-polarised) to 27 s (6×6×6 k-mesh) on 4 vCPUs (AMD EPYC), summing to 79 s.", "Our DFT code, r²SCAN+rVV10 relaxation (8 atoms, 96 k-points, 6 steps): 12 s on 16 vCPUs (AMD EPYC).", "Our DFT code, r²SCAN+rVV10 single point with band energies (8 atoms, 108 k-points, bands at 150 k-points): 14 s on 16 vCPUs (AMD EPYC).", "Our DFT code, r²SCAN+rVV10 single point with band energies (8 atoms, 108 k-points, bands at 10 k-points): 17 s on 4 vCPUs (AMD EPYC).", "Our DFT code, r²SCAN+rVV10+SOC single point with band energies (8 atoms, 4×4×4 k-mesh, bands at 11 k-points): 14 s on 16 vCPUs (AMD EPYC).", "Together these used 18 vCPU-minutes."]}}